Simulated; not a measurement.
{"material": "amorphous SiO₂/largely crystalline HfO₂ with an oxide layer of 50% Sn and 50% Zr", "family": "dipole layers between amorphous silica and largely crystalline hafnia", "design": {"dopant": "Zr", "codopant": "Sn", "share": 50}, "added_cations_1e14_per_cm2": {"Sn": 3.63, "Zr": 3.63}, "method": "Learned potentials made this structure. NEP89 quenched the two films, and PET-MAD relaxed them, and then, with every mass set to 25 u, melted the middle of the stack at 5000 K, held it at 3200 K for 4.5 ps, cooled it to 1400 K in 9 ps and then to 100 K, and relaxed it. r²SCAN at 500 eV (PAW, Γ point, dipole correction) then relaxed it for up to 12 steps, towards 0.12 eV/Å. Atoms tagged 0 stayed where the potentials put them, and those tagged 2 moved as one body. The undoped stacks' and crystalline oxides' values were calculated beforehand in the DFT code, with the same PAW files. A threshold shift is the vacuum step of a blank, which is the same stack with a layer of HfO₂, less this stack's.", "check_against_measurements": "This method missed its check: for six elements, differences between mean shifts were 0.32 V off, where 0.25 was allowed and predicting no change gives 0.44. That supports a large change's direction, and not its size. The other quantities are unchecked. No measured shift was compared for Sn. No measured shift was compared for Zr.", "limits": "There is no silicon channel, gate metal or fixed charge, and the layer was put at the interface by hand. The potentials have no explicit long-range electrostatics. PET-MAD's energies favour large dipoles more than r²SCAN's do, so it probably exaggerates differences between layers. The slab's free faces can set its gap. The melt's height is fixed by an assumed volume for each oxide, which the added thickness mostly repeats.", "note": "This is one small glass. Its step scatters from glass to glass by 0.6 to 1.2 V, depending on the layer, so only the mean of many is a prediction. A state's shares are as the DFT code divides it among the atoms, and another division would give other shares.", "zero_of_the_shifts": "The blank only adds HfO₂ to HfO₂, which should shift nothing, yet its vacuum step lies 0.26 ± 0.05 V from that of the stack with no layer, for an unknown cause. So the zero of these shifts is unsure by about that much, and those from the blank were mostly more negative than the measured ones. This layer's mean shift is negative from the blank and positive from the stack with no layer, so the calculation doesn't show which way it moves a threshold.", "threshold_shift_of_all_cells_V": {"mean": -0.092, "standard_error": 0.066, "cells": 121, "mean_from_the_stack_with_no_layer": 0.193}, "r2SCAN": {"vacuum_step_hafnia_less_silica_eV": -2.044, "slab_gap_eV": 2.539, "highest_filled_state_shares": {"O": 0.96, "Si": 0.0, "Hf": 0.04, "Zr": 0.0, "Sn": 0.0}, "lowest_empty_state_shares": {"O": 0.55, "Si": 0.0, "Hf": 0.06, "Zr": 0.04, "Sn": 0.35}, "threshold_shift_V": 0.754, "largest_force_left_eV_per_angstrom": 0.078, "dopants": {"Sn": {"effective_coordination_number": 5.01, "oxygen_bond_angstrom": 2.042, "share_of_its_oxygens_on_Si": 0.37, "share_of_its_oxygens_on_Hf": 0.53}, "Zr": {"effective_coordination_number": 4.53, "oxygen_bond_angstrom": 2.065, "share_of_its_oxygens_on_Si": 0.25, "share_of_its_oxygens_on_Hf": 0.65}}, "Si_O_Si_bridges": 43, "oxygens_on_one_Si": 10, "O_O_bonds": 0}, "structure_from_the_learned_potentials": {"cell_angstrom": [10.5, 10.5, 29.0], "elements": "O O O Si O Si Si Si Si O O O Si O O Si O O Si O Si O O Si O Si O Si O Si O O O O O Si O O Si O Si O O O O O O Si O O O O O O O Si O Si Si Si Si O Si O O O O O Si O O O O Hf O Hf Hf O O O O O O O O O Hf Hf O O O Hf O Hf O O O O Hf O Hf O O O Hf O Hf Hf O O O O Hf Hf Hf O Hf Hf O Hf O O O Hf Hf Hf O O O Hf O Hf O O O O O O O O Hf O O O Zr O O O O Sn Zr O O O Sn O Sn O Zr Zr O O O O O O O Sn", "tags": "101001111001011111000011000010001111110101010010000100011110101101010100221221221222211121211122222122112111212212211112111122121221112121111222111111111111111111111111", "positions_angstrom": [[2.898, 5.481, 9.951], [8.64, 5.703, 7.398], [2.126, 9.766, 9.046], [5.654, 4.928, 6.588], [6.681, 10.021, 8.697], [5.349, 0.329, 8.443], [9.539, 7.301, 13.921], [4.046, 6.464, 10.535], [1.642, 4.832, 9.142], [6.353, 4.644, 8.034], [8.553, 8.902, 7.279], [1.55, 2.496, 12.242], [1.719, 0.686, 8.379], [7.28, 1.347, 10.841], [6.822, 7.739, 12.144], [8.714, 0.605, 10.805], [3.205, 0.49, 14.003], [9.82, 1.746, 11.123], [2.967, 1.622, 5.81], [2.766, 3.223, 5.498], [8.082, 9.222, 8.777], [2.188, 3.916, 7.867], [8.147, 8.039, 9.889], [0.763, 2.457, 10.83], [8.873, 7.211, 5.25], [7.969, 4.474, 8.244], [9.904, 9.843, 5.238], [2.728, 4.519, 6.452], [5.6, 3.269, 10.584], [0.227, 0.651, 5.78], [0.451, 7.987, 6.62], [4.494, 1.259, 5.316], [5.516, 5.828, 10.321], [4.818, 0.88, 9.863], [7.933, 4.513, 9.865], [3.333, 8.76, 8.679], [1.48, 1.618, 9.65], [8.567, 9.83, 11.827], [8.563, 2.838, 5.857], [9.057, 10.411, 9.377], [8.208, 5.837, 5.827], [4.388, 9.666, 7.85], [2.876, 1.287, 7.404], [5.091, 1.368, 12.385], [8.455, 3.114, 7.47], [5.592, 3.574, 5.722], [1.375, 8.132, 16.445], [9.53, 8.482, 6.066], [0.432, 0.506, 7.395], [6.58, 5.996, 5.78], [1.726, 0.815, 5.117], [2.433, 8.167, 13.869], [4.114, 5.325, 6.714], [0.811, 6.047, 8.406], [7.326, 1.817, 5.441], [8.22, 8.245, 11.536], [4.368, 9.271, 12.472], [4.649, 0.124, 13.323], [3.867, 7.912, 13.186], [1.43, 6.865, 7.154], [5.714, 1.706, 10.941], [1.761, 5.754, 6.003], [6.506, 4.602, 10.728], [0.712, 3.964, 10.148], [8.563, 4.352, 5.171], [3.814, 6.671, 12.136], [5.712, 1.647, 7.555], [4.006, 7.962, 9.908], [5.797, 2.002, 5.984], [9.389, 7.365, 12.286], [2.737, 7.598, 7.784], [9.898, 2.016, 5.476], [8.274, 3.124, 22.069], [9.748, 10.123, 23.454], [4.123, 8.118, 16.765], [9.75, 3.123, 23.454], [1.911, 8.373, 22.351], [1.543, 3.114, 18.253], [0.544, 4.871, 23.821], [3.024, 6.623, 22.066], [4.433, 4.78, 20.133], [5.745, 6.625, 21.872], [8.603, 1.374, 23.882], [3.352, 4.873, 23.88], [8.272, 6.626, 22.07], [2.798, 5.054, 16.461], [5.552, 3.168, 19.722], [2.651, 8.427, 18.101], [0.543, 8.374, 23.824], [7.148, 6.606, 18.195], [5.744, 10.123, 21.873], [5.58, 10.314, 19.706], [6.416, 8.434, 20.06], [0.388, 6.541, 19.805], [0.497, 3.122, 21.866], [5.792, 1.373, 23.829], [3.026, 3.123, 22.066], [8.603, 8.375, 23.883], [4.498, 3.122, 23.456], [5.033, 5.546, 17.647], [7.161, 1.374, 22.358], [3.35, 1.374, 23.879], [4.41, 1.516, 19.965], [0.638, 0.788, 14.903], [7.163, 4.874, 22.356], [6.47, 0.391, 17.955], [5.618, 6.516, 19.733], [0.149, 10.028, 19.727], [0.495, 10.122, 21.867], [6.963, 4.902, 20.198], [0.495, 6.624, 21.867], [8.604, 4.876, 23.881], [0.319, 3.116, 19.802], [7.159, 8.374, 22.359], [1.913, 4.871, 22.351], [0.641, 3.621, 15.459], [4.709, 3.846, 16.043], [2.888, 1.386, 18.489], [9.55, 3.125, 18.032], [4.495, 10.123, 23.457], [1.543, 8.393, 20.128], [6.961, 1.394, 20.219], [1.709, 4.844, 20.232], [8.215, 1.474, 18.471], [1.912, 1.374, 22.35], [9.748, 6.624, 23.454], [9.676, 1.384, 19.903], [5.792, 4.872, 23.826], [5.944, 5.255, 15.213], [4.496, 6.622, 23.456], [5.747, 3.122, 21.872], [0.37, 2.093, 16.566], [0.226, 6.308, 14.439], [9.062, 10.019, 18.343], [3.35, 8.373, 23.878], [3.874, 9.982, 18.67], [0.543, 1.374, 23.822], [4.152, 3.159, 18.069], [9.567, 6.207, 17.44], [1.679, 1.394, 20.213], [3.127, 5.044, 18.56], [3.023, 10.123, 22.067], [8.272, 10.124, 22.07], [5.791, 8.373, 23.831], [5.664, 7.09, 16.342], [6.917, 4.733, 12.288], [8.647, 1.298, 16.414], [3.763, 7.079, 19.238], [7.116, 8.661, 16.54], [8.26, 4.841, 18.461], [0.947, 5.769, 16.166], [9.662, 4.9, 19.906], [5.772, 2.175, 15.875], [9.54, 8.022, 19.613], [1.242, 9.38, 14.88], [2.381, 1.611, 16.506], [6.572, 6.243, 13.455], [9.897, 8.783, 14.482], [2.182, 2.228, 14.124], [6.794, 0.527, 15.93], [1.557, 6.422, 18.179], [7.02, 3.261, 18.24], [3.626, 3.448, 14.458], [8.129, 6.772, 14.565], [1.365, 10.284, 18.181], [5.033, 7.392, 14.26], [5.833, 10.304, 14.37], [8.505, 8.119, 17.863]]}, "structure_after_r2SCAN": {"cell_angstrom": [10.5, 10.5, 29.0], "elements": "O O O Si O Si Si Si Si O O O Si O O Si O O Si O Si O O Si O Si O Si O Si O O O O O Si O O Si O Si O O O O O O Si O O O O O O O Si O Si Si Si Si O Si O O O O O Si O O O O Hf O Hf Hf O O O O O O O O O Hf Hf O O O Hf O Hf O O O O Hf O Hf O O O Hf O Hf Hf O O O O Hf Hf Hf O Hf Hf O Hf O O O Hf Hf Hf O O O Hf O Hf O O O O O O O O Hf O O O Zr O O O O Sn Zr O O O Sn O Sn O Zr Zr O O O O O O O Sn", "tags": "101001111001011111000011000010001111110101010010000100011110101101010100221221221222211121211122222122112111212212211112111122121221112121111222111111111111111111111111", "positions_angstrom": [[2.93, 5.498, 9.948], [8.64, 5.703, 7.398], [2.132, 9.77, 9.051], [5.654, 4.928, 6.588], [6.681, 10.021, 8.697], [5.355, 0.34, 8.448], [9.755, 7.486, 13.803], [4.084, 6.486, 10.519], [1.668, 4.852, 9.134], [6.353, 4.644, 8.034], [8.553, 8.902, 7.279], [1.591, 2.569, 12.212], [1.719, 0.686, 8.379], [7.278, 1.364, 10.896], [6.947, 7.8, 12.12], [8.729, 0.657, 10.78], [3.124, 0.52, 13.955], [9.833, 1.797, 11.106], [2.967, 1.622, 5.81], [2.766, 3.223, 5.498], [8.082, 9.222, 8.777], [2.188, 3.916, 7.867], [8.216, 8.041, 9.863], [0.781, 2.495, 10.809], [8.873, 7.211, 5.25], [7.969, 4.474, 8.244], [9.904, 9.843, 5.238], [2.728, 4.519, 6.452], [5.63, 3.32, 10.619], [0.227, 0.651, 5.78], [0.451, 7.987, 6.62], [4.494, 1.259, 5.316], [5.564, 5.87, 10.309], [4.841, 0.915, 9.868], [7.953, 4.525, 9.864], [3.336, 8.766, 8.667], [1.491, 1.62, 9.655], [8.648, 9.875, 11.795], [8.563, 2.838, 5.857], [9.032, 10.456, 9.351], [8.208, 5.837, 5.827], [4.388, 9.685, 7.851], [2.876, 1.287, 7.404], [5.043, 1.451, 12.39], [8.455, 3.114, 7.47], [5.592, 3.574, 5.722], [1.519, 8.51, 16.375], [9.53, 8.482, 6.066], [0.432, 0.506, 7.395], [6.58, 5.996, 5.78], [1.726, 0.815, 5.117], [2.582, 8.225, 13.88], [4.114, 5.325, 6.714], [0.811, 6.047, 8.406], [7.326, 1.817, 5.441], [8.334, 8.296, 11.485], [4.448, 9.347, 12.439], [4.626, 0.196, 13.316], [3.981, 7.966, 13.146], [1.43, 6.865, 7.154], [5.715, 1.752, 10.949], [1.761, 5.754, 6.003], [6.544, 4.647, 10.74], [0.728, 3.994, 10.138], [8.563, 4.352, 5.171], [3.882, 6.714, 12.122], [5.712, 1.647, 7.555], [4.029, 7.981, 9.892], [5.797, 2.002, 5.984], [9.547, 7.443, 12.18], [2.737, 7.598, 7.784], [9.898, 2.016, 5.476], [8.426, 3.473, 21.96], [9.9, 10.472, 23.345], [4.31, 8.426, 16.696], [9.902, 3.472, 23.345], [2.062, 8.722, 22.242], [1.664, 3.414, 18.124], [0.696, 5.22, 23.712], [3.176, 6.972, 21.957], [4.582, 5.116, 20.044], [5.896, 6.974, 21.763], [8.754, 1.723, 23.773], [3.503, 5.222, 23.771], [8.424, 6.975, 21.961], [2.978, 5.328, 16.348], [5.696, 3.507, 19.622], [2.803, 8.764, 17.987], [0.695, 8.723, 23.715], [7.309, 6.961, 18.095], [5.895, 10.472, 21.764], [5.711, 10.65, 19.602], [6.55, 8.775, 19.957], [0.559, 6.869, 19.695], [0.649, 3.471, 21.757], [5.944, 1.722, 23.72], [3.178, 3.472, 21.956], [8.755, 8.724, 23.774], [4.649, 3.471, 23.347], [5.197, 5.895, 17.593], [7.313, 1.723, 22.249], [3.502, 1.723, 23.77], [4.555, 1.852, 19.865], [0.738, 1.035, 14.893], [7.314, 5.223, 22.247], [6.599, 0.694, 17.851], [5.758, 6.861, 19.624], [0.273, 10.353, 19.623], [0.646, 10.471, 21.758], [7.118, 5.247, 20.081], [0.647, 6.973, 21.758], [8.756, 5.225, 23.772], [0.465, 3.448, 19.691], [7.311, 8.724, 22.25], [2.065, 5.22, 22.242], [0.836, 3.827, 15.335], [4.86, 4.068, 15.947], [3.034, 1.721, 18.39], [9.672, 3.452, 17.925], [4.646, 10.472, 23.348], [1.688, 8.73, 20.008], [7.1, 1.731, 20.107], [1.861, 5.178, 20.116], [8.341, 1.805, 18.363], [2.064, 1.723, 22.241], [9.9, 6.973, 23.344], [9.82, 1.721, 19.787], [5.944, 5.222, 23.717], [6.164, 5.448, 15.211], [4.647, 6.971, 23.347], [5.899, 3.471, 21.763], [0.494, 2.334, 16.484], [0.414, 6.464, 14.323], [9.174, 10.338, 18.271], [3.502, 8.722, 23.769], [4.0, 10.314, 18.582], [0.695, 1.723, 23.712], [4.3, 3.492, 17.976], [9.72, 6.5, 17.307], [1.834, 1.771, 20.119], [3.295, 5.394, 18.458], [3.174, 10.472, 21.957], [8.424, 10.473, 21.96], [5.943, 8.722, 23.722], [5.83, 7.382, 16.246], [6.983, 4.805, 12.295], [8.78, 1.574, 16.331], [3.885, 7.404, 19.15], [7.305, 8.961, 16.388], [8.404, 5.177, 18.342], [1.123, 6.009, 16.056], [9.808, 5.246, 19.785], [5.943, 2.425, 15.788], [9.706, 8.336, 19.479], [1.486, 9.657, 14.727], [2.57, 1.912, 16.39], [6.775, 6.347, 13.448], [10.175, 8.982, 14.266], [2.278, 2.464, 14.086], [6.93, 0.759, 15.832], [1.709, 6.73, 18.047], [7.152, 3.604, 18.123], [3.795, 3.617, 14.36], [8.349, 6.983, 14.487], [1.474, 10.666, 18.094], [5.182, 7.499, 14.198], [5.753, 10.459, 14.44], [8.679, 8.437, 17.724]]}, "run_times": ["melt and quench of 2 cells with the learned potential PET-MAD, 64 runs (168 atoms): 2,034 to 7,077 s each on 4 vCPUs (AMD EPYC, Intel Xeon).", "r²SCAN relaxation, 127 runs (168 atoms): 129 to 1,223 s each on 16 vCPUs (AMD EPYC, Intel Xeon).", "HSE06 single point, 4 runs (168 atoms): 592 to 696 s each on 16 vCPUs (AMD EPYC, Intel Xeon)."]}